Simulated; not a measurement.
{"formula": "Ba2SiN2", "space_group": "Cmce", "property": "Seebeck coefficient against doping and temperature", "of": {"carriers": "electrons"}, "method": {"name": "Boltzmann equation at a constant relaxation time, on r²SCAN's bands with spin–orbit coupling", "program": "The DFT code and BoltzTraP2 26.3.1", "known_error": "In our tests on six undoped semimetals at 300 K, it had the wrong sign in four, and missed the measured coefficients by 9 to 177 μV/K. In later tests with the DFT code on ScAs and WSi₂, whose bands overlap by over 1 eV, it had the right signs, and missed their small coefficients by up to 7 μV/K. In our tests on 18 doped crystals with gaps under 1 eV in r²SCAN, it missed 76 measured coefficients by 24 μV/K in the median, and nine in ten by under 100."}, "notes": ["BoltzTraP2 interpolated the bands from 601 k-points that symmetry leaves distinct, and misses further points near the edges by about 4 meV.", "Each mass is that of one parabolic band with as many electrons and the same conductivity or Seebeck coefficient. Those are of the electrons alone, and count the undoped crystal's own among them.", "While one sign of carrier conducts, the coefficient depends on how the relaxation time changes with energy, and not on its length. The second set of values has scattering in proportion to the density of states, which in doped crystals missed measurements by more, nearly always falling short, and sometimes had the wrong sign. Among undoped semimetals it had the measured sign in CoSi, NbP, NbAs, TaAs and ScAs, but on r²SCAN's bands not in Fe₂VAl.", "Doping only moves the Fermi level in the static crystal's bands, which is crude at 10²¹ per cm³. Phonon drag and polarons are left out, and whether the crystal can be so doped or so heated isn't calculated."], "caution": "Some of these results are doubtful; see the notes after them.", "values": {"net_doping_per_cm3": [1e+18, 1e+19, 1e+20, 1e+21], "seebeck_coefficient_microvolt_per_K": {"300 K": [0, -9, -76, -28], "600 K": [-5, -8, -34, -52], "900 K": [-9, -11, -24, -60]}, "seebeck_coefficient_with_scattering_by_density_of_states_microvolt_per_K": {"300 K": [6, 4, -13, -38], "600 K": [23, 21, 6, -53], "900 K": [14, 14, 4, -55]}, "seebeck_coefficient_by_axis_microvolt_per_K": {"a": {"300 K": [3, -7, -80, -31], "600 K": [-6, -9, -38, -56], "900 K": [-12, -14, -28, -64]}, "b": {"300 K": [-48, -51, -55, -8], "600 K": [-23, -24, -35, -20], "900 K": [-7, -8, -16, -27]}, "c": {"300 K": [4, -5, -68, -16], "600 K": [5, 2, -18, -34], "900 K": [6, 5, -5, -37]}}, "conductivity_over_relaxation_time_1e18_per_ohm_m_s": {"300 K": [11, 11, 14, 48], "600 K": [20, 20, 21, 46], "900 K": [27, 27, 28, 45]}, "conductivity_over_relaxation_time_by_axis_1e18_per_ohm_m_s": {"a": {"300 K": [25, 25, 31, 120], "600 K": [49, 49, 51, 120], "900 K": [67, 67, 68, 110]}, "b": {"300 K": [2.0, 2.1, 2.7, 4.4], "600 K": [2.6, 2.6, 2.8, 4.2], "900 K": [3.1, 3.1, 3.1, 4.1]}, "c": {"300 K": [5.8, 5.8, 7.0, 17], "600 K": [9.7, 9.7, 9.9, 17], "900 K": [12, 12, 12, 16]}}, "undoped_seebeck_coefficient_microvolt_per_K": {"300 K": 2, "600 K": -5, "900 K": -9}, "undoped_seebeck_coefficient_with_scattering_by_density_of_states_microvolt_per_K": {"300 K": 7, "600 K": 23, "900 K": 15}, "undoped_seebeck_coefficient_by_axis_microvolt_per_K": {"a": {"300 K": 5, "600 K": -5, "900 K": -12}, "b": {"300 K": -48, "600 K": -23, "900 K": -7}, "c": {"300 K": 5, "600 K": 5, "900 K": 6}}, "undoped_conductivity_over_relaxation_time_1e18_per_ohm_m_s": {"300 K": 11, "600 K": 20, "900 K": 27}, "undoped_conductivity_over_relaxation_time_by_axis_1e18_per_ohm_m_s": {"a": {"300 K": 25, "600 K": 49, "900 K": 67}, "b": {"300 K": 2.0, "600 K": 2.6, "900 K": 3.1}, "c": {"300 K": 5.8, "600 K": 9.7, "900 K": 12}}, "undoped_carriers_of_each_sign_per_cm3": {"300 K": 4.9e+19, "600 K": 1.4e+20, "900 K": 2.4e+20}, "fermi_level_above_the_conduction_band_bottom_eV": {"300 K": [0.07, 0.07, 0.1, 0.24], "600 K": [0.06, 0.06, 0.08, 0.24], "900 K": [0.05, 0.06, 0.07, 0.23]}, "conductivity_mass_in_electron_masses": {"300 K": [0.25, 0.25, 0.28, 0.58], "600 K": [0.4, 0.4, 0.41, 0.63], "900 K": [0.51, 0.51, 0.52, 0.68]}, "seebeck_mass_in_electron_masses": {"300 K": [1.2, 1.2, 1.3, 0.95], "600 K": [1.3, 1.3, 1.3, 0.98], "900 K": [1.2, 1.2, 1.1, 0.93]}, "highest_power_factor_over_relaxation_time_1e10_W_per_m_K2_s": {"300 K": 14, "600 K": 17, "900 K": 16}, "doping_at_that_power_factor_per_cm3": {"300 K": 2e+20, "600 K": 6e+20, "900 K": 9e+20}, "seebeck_coefficient_at_that_power_factor_microvolt_per_K": {"300 K": -83, "600 K": -71, "900 K": -63}, "overlap_of_these_bands_eV": 0.08}, "structure": {"cell": {"a": 5.867, "b": 11.624, "c": 12.768}, "sites": [["Ba", "8f", 0, 0.0541, 0.1421], ["Ba", "8f", 0, 0.1424, 0.5754], ["Si", "8f", 0, 0.2357, 0.3374], ["N", "8f", 0, 0.0904, 0.3623], ["N", "8f", 0, 0.1671, 0.9374]], "relaxed_in": "r²SCAN", "starting_structure": "a guess, made by putting other elements into a known structure and scaling its cell"}, "ground_state": {"method": "r²SCAN", "program": "dft", "energy_above_hull_meV_per_atom": 201, "magnetic_order": "none"}, "notes_on_the_results": {"notes": ["The undoped crystal's own electrons and holes change the coefficient by 10 μV/K or more up to 10²⁰ per cm³ at 300 K, up to 10²⁰ at 600 K and up to 10²¹ at 900 K, and the second set's often at heavier doping and lower temperature too. Those values hang on the overlap, and on giving electrons and holes the same relaxation time. r²SCAN can close a real gap.", "The bands have an overlap of 0.08 eV, against an overlap of 0.08 eV without spin–orbit coupling. A narrow gap or an overlap can change much with the method, and these results with it.", "Within 0.3 eV of their bottom, the conduction bands have minima at Γ (one valley), at a point near k = (0.1, 0.99, 0) (2 valleys, 0.05 eV higher) and at a point near k = (0, 0.5, 0.42) (4 valleys, 0.07 eV higher). Here k is in the reciprocal axes of the conventional cell. Valleys with a barrier of under 15 meV between them count as one.", "If the real crystal has a gap, even HSE06 may leave it too narrow or closed, since the structure was relaxed without one, which can move the bonds that set it.", "The undoped values hang on the overlap, and the coefficient above all on the assumption that electrons and holes have the same relaxation time. At 600 and 900 K the two sets disagree even in its sign, so the bands alone don't settle it.", "The values without an axis are for grains of all orientations side by side. It can conduct under 5% as well along b as it does at best, so the coefficient there is of little use, and a few carriers of the other sign can set it.", "The highest power factor is sought among the dopings of 10¹⁷ to 10²¹ per cm³ that give the coefficient the carriers' own sign, and leave the Fermi level within 0.5 eV of the overlap. At 300, 600 and 900 K its coefficient is under 100 μV/K in size, so the carriers' own conduction of heat would leave a poor thermoelectric.", "The remaining notes are on the crystal's structure and ground state.", "The ground state's bands, in r²SCAN, touch or overlap only slightly, and that functional can close a real gap."]}, "run_times": {"this_property": ["r²SCAN+SOC single point with band energies, 4 runs (20 atoms, 144 k-points): from 20 s (bands at 28 k-points) to 3.1 min (bands at 252 k-points) on 16 vCPUs, summing to 8.3 min.", "BoltzTraP2, band interpolation and Boltzmann transport (20 atoms, 11 bands, 601 irreducible k-points): 13 s on 4 vCPUs (AMD EPYC).", "BoltzTraP2, band interpolation and search for valleys (20 atoms, 11 bands, 601 irreducible k-points): 10 s on 4 vCPUs (AMD EPYC).", "Together these used 2.2 vCPU-hours."]}}